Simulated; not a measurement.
{"formula": "Sc10Ga3As3", "space_group": "P-62m", "property": "electric field gradients and quadrupole couplings", "method": {"name": "r²SCAN", "program": "dft", "known_error": "In our tests on 74 crystals, none a known magnet or with a U, 83 quadrupole couplings lay typically 10% from the measured ones, but small ones can be far off, and in four salts with nearly degenerate d orbitals Fe's Mössbauer splittings were mostly 1.6 to 3 times too large."}, "notes": ["The gradients are for atoms at rest. Vzz is the tensor's principal value of largest size. A coupling is the size of eQVzz/h, for the isotope's tabulated quadrupole moment Q (Stone, IAEA, INDC(NDS)-0833, 2021). A site's number counts its element's sites in the structure's order.", "The gradients are those of the magnetic state, whose order, uneven filling of the orbitals or slight distortion can give a site a gradient or an asymmetry that the structure's symmetry forbids. Where it makes a site's atoms differ, the largest is given. An NQR line leaves out the hyperfine field of that order, which would split it."], "caution": "Some of these results are doubtful; see the notes after them.", "values": {"sites": {"Sc1": {"Vzz_1e21_V_per_m2": -4.06, "asymmetry": 0.98, "isotope": "45Sc", "quadrupole_coupling_size_MHz": 21.6, "highest_NQR_line_MHz": 4.15}, "Sc2": {"Vzz_1e21_V_per_m2": -0.82, "asymmetry": 0.4, "isotope": "45Sc", "quadrupole_coupling_size_MHz": 4.34, "highest_NQR_line_MHz": 0.915}, "Sc3": {"Vzz_1e21_V_per_m2": -0.24, "asymmetry": 0.0, "isotope": "45Sc", "quadrupole_coupling_size_MHz": 1.29, "highest_NQR_line_MHz": 0.277}, "Ga": {"Vzz_1e21_V_per_m2": 6.59, "asymmetry": 0.17, "isotope": "69Ga", "quadrupole_coupling_size_MHz": 27.2, "highest_NQR_line_MHz": 13.7}, "As": {"Vzz_1e21_V_per_m2": 6.62, "asymmetry": 0.27, "Vzz_axis": "along c", "isotope": "75As", "quadrupole_coupling_size_MHz": 49.8, "highest_NQR_line_MHz": 25.2}}}, "structure": {"cell": {"a": 7.934, "c": 5.906}, "sites": [["Sc", "3f", 0.2398, 0, 0], ["Sc", "3g", 0.7595, 0, 0.5], ["Sc", "4h", "1/3", "2/3", 0.2465], ["Ga", "3f", 0.6062, 0, 0], ["As", "3g", 0.3926, 0, 0.5]], "relaxed_in": "r²SCAN", "starting_structure": "a guess, made by putting other elements into another crystal's structure, and relaxing or resizing it with learned potentials"}, "ground_state": {"method": "r²SCAN", "program": "dft", "energy_above_hull_meV_per_atom": 0, "magnetic_order": "ferromagnetic", "kind_of_order_is_decided_in_this_method": false}, "notes_on_the_results": {"notes": ["By Löwdin's projections, As's p orbital along the axis of Vzz holds 1.31 electrons, and the two across it 1.39 each on average. These counts move charge from anions to cations, so they compare only between sites with like neighbours, and to about 0.03 electron. In our tests an imbalance of under 0.2 electron followed the gradient poorly.", "At Sc1, Sc2, Sc3 and Ga, a coarser mesh of k-points may change the gradient by up to a quarter, or by 0.04 × 10²¹ V/m² where it is small.", "Where the asymmetry is near 1, Vzz's sign and axis say little.", "The remaining notes are on the crystal's structure and ground state.", "The magnetic order is undecided, since the lowest states are too close to rank with confidence. DFT often gives a metal weak moments that the real one lacks, so this one's may not be real."]}, "run_times": {"this_property": ["r²SCAN single point with electric field gradients, 2 runs (16 atoms, spin-polarised): 83 s (441 k-points) and 90 s (704 k-points) on 16 vCPUs (AMD EPYC).", "r²SCAN single point (16 atoms, 441 k-points, spin-polarised): 75 s on 16 vCPUs (AMD EPYC).", "Together these used 66 vCPU-minutes."]}}